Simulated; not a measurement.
{"formula": "KCu2AsS3", "space_group": "P-1", "property": "electric field gradients and quadrupole couplings", "method": {"name": "r²SCAN", "program": "dft", "known_error": "In our tests on 74 crystals, 83 quadrupole couplings of various elements lay typically 10% from the measured ones, and within 25% four times in five, though small ones can be far off."}, "notes": ["The gradients are for atoms at rest. Vzz is the tensor's principal value of largest size. A coupling is the size of eQVzz/h, for the isotope's tabulated quadrupole moment Q (Stone, IAEA, INDC(NDS)-0833, 2021). A site's number counts its element's sites in the structure's order.", "The remaining notes are on the crystal's structure and ground state.", "r²SCAN puts Cu's and Ag's filled d levels too high, so such a compound's gap is typically 0.6 to 1.1 eV too narrow, and can close."], "structure": {"cell": {"a": 6.296, "b": 8.884, "c": 10.322, "alpha": 90.68, "beta": 91.28, "gamma": 90.52}, "sites": [["K", "2i", 0.2059, 0.4331, 0.127], ["K", "2i", 0.2897, 0.5638, 0.6297], ["Cu", "2i", -0.0027, 0.0951, 0.3329], ["Cu", "2i", 0.0709, 0.8473, 0.0436], ["Cu", "2i", 0.4359, 0.1393, 0.5382], ["Cu", "2i", 0.4834, 0.2449, 0.8542], ["As", "2i", 0.0322, 0.8173, 0.348], ["As", "2i", 0.4851, 0.9502, 0.8549], ["S", "2i", 0.1338, 0.3017, 0.8264], ["S", "2i", 0.1359, 0.2703, 0.4738], ["S", "2i", 0.1526, 0.0826, 0.1382], ["S", "2i", 0.3519, 0.7293, 0.9458], ["S", "2i", 0.3534, 0.6978, 0.3355], ["S", "2i", 0.3648, 0.9144, 0.646]], "relaxed_in": "r²SCAN", "starting_structure": "a calculated one from the Materials Project"}, "values": {"sites": {"K1": {"Vzz_1e21_V_per_m2": -2.45, "asymmetry": 0.5, "isotope": "39K", "quadrupole_coupling_size_MHz": 3.57, "highest_NQR_line_MHz": 1.86}, "K2": {"Vzz_1e21_V_per_m2": -1.84, "asymmetry": 0.71, "isotope": "39K", "quadrupole_coupling_size_MHz": 2.68, "highest_NQR_line_MHz": 1.45}, "Cu1": {"Vzz_1e21_V_per_m2": 4.98, "asymmetry": 0.07, "Vzz_axis": "at 66° to its shortest bond (to S)", "isotope": "63Cu", "quadrupole_coupling_size_MHz": 26.5, "highest_NQR_line_MHz": 13.3}, "Cu2": {"Vzz_1e21_V_per_m2": 2.87, "asymmetry": 0.36, "Vzz_axis": "towards a neighbouring S", "isotope": "63Cu", "quadrupole_coupling_size_MHz": 15.2, "highest_NQR_line_MHz": 7.79}, "Cu3": {"Vzz_1e21_V_per_m2": 2.58, "asymmetry": 0.1, "Vzz_axis": "towards a neighbouring S", "isotope": "63Cu", "quadrupole_coupling_size_MHz": 13.7, "highest_NQR_line_MHz": 6.87}, "Cu4": {"Vzz_1e21_V_per_m2": 8.8, "asymmetry": 0.1, "Vzz_axis": "at 77° to its shortest bond (to S)", "isotope": "63Cu", "quadrupole_coupling_size_MHz": 46.8, "highest_NQR_line_MHz": 23.5}, "As1": {"Vzz_1e21_V_per_m2": -17.5, "asymmetry": 0.07, "isotope": "75As", "quadrupole_coupling_size_MHz": 131, "highest_NQR_line_MHz": 65.7}, "As2": {"Vzz_1e21_V_per_m2": -16.4, "asymmetry": 0.11, "isotope": "75As", "quadrupole_coupling_size_MHz": 124, "highest_NQR_line_MHz": 61.9}, "S1": {"Vzz_1e21_V_per_m2": 14.1, "asymmetry": 0.33, "isotope": "33S", "quadrupole_coupling_size_MHz": 23.7, "highest_NQR_line_MHz": 12.1}, "S2": {"Vzz_1e21_V_per_m2": 13.1, "asymmetry": 0.2, "isotope": "33S", "quadrupole_coupling_size_MHz": 21.9, "highest_NQR_line_MHz": 11.0}, "S3": {"Vzz_1e21_V_per_m2": 14.1, "asymmetry": 0.31, "isotope": "33S", "quadrupole_coupling_size_MHz": 23.7, "highest_NQR_line_MHz": 12.0}, "S4": {"Vzz_1e21_V_per_m2": 12.9, "asymmetry": 0.05, "isotope": "33S", "quadrupole_coupling_size_MHz": 21.7, "highest_NQR_line_MHz": 10.9}, "S5": {"Vzz_1e21_V_per_m2": 13.6, "asymmetry": 0.16, "isotope": "33S", "quadrupole_coupling_size_MHz": 22.9, "highest_NQR_line_MHz": 11.5}, "S6": {"Vzz_1e21_V_per_m2": 14.0, "asymmetry": 0.53, "isotope": "33S", "quadrupole_coupling_size_MHz": 23.5, "highest_NQR_line_MHz": 12.3}}}, "ground_state": {"method": "r²SCAN", "program": "dft", "energy_above_hull_meV_per_atom": 12, "magnetic_order": "none"}, "notes_on_the_results": {"notes": ["By Löwdin's projections, Cu1's d orbitals hold 9.77 electrons, and dxy + dx²−y² − (dxz + dyz)/2 − dz² is −0.03, with z along the axis of Vzz; Cu2's d orbitals hold 9.80 electrons, and dxy + dx²−y² − (dxz + dyz)/2 − dz² is −0.01, with z along the axis of Vzz; Cu4's d orbitals hold 9.78 electrons, and dxy + dx²−y² − (dxz + dyz)/2 − dz² is +0.01, with z along the axis of Vzz. These counts move charge from anions to cations, so they compare only between sites with like neighbours, and to about 0.03 electron. A positive imbalance makes Vzz more positive, but uneven p orbitals, which aren't counted, often outweigh it."]}, "run_times": {"this_property": ["r²SCAN single point with electric field gradients (28 atoms, 72 k-points): 32 s on 16 vCPUs (AMD EPYC).", "r²SCAN single point (28 atoms, 72 k-points): 52 s on 16 vCPUs (AMD EPYC).", "Together these used 22 vCPU-minutes."]}}